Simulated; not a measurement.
{"formula": "MgCuAu14", "space_group": "P4/mmm", "property": "electric field gradients and quadrupole couplings", "method": {"name": "r²SCAN", "program": "dft", "known_error": "In our tests on 74 crystals, 83 quadrupole couplings of various elements lay typically 10% from the measured ones, and within 25% four times in five, though small ones can be far off."}, "notes": ["Spin–orbit coupling is left out, which can move the gradients at and beside Au. In our tests it moved some heavy elements' by next to nothing, and Bi's in Bi₂Se₃ by over half."], "caution": "Some of these results are doubtful; see the notes after them.", "structure": {"cell": {"a": 5.765, "c": 8.243}, "sites": [["Mg", "1a", 0, 0, 0], ["Cu", "1c", 0.5, 0.5, 0], ["Au", "1b", 0, 0, 0.5], ["Au", "1d", 0.5, 0.5, 0.5], ["Au", "2e", 0, 0.5, 0.5], ["Au", "2f", 0, 0.5, 0], ["Au", "8r", 0.2513, 0.2513, 0.2422]], "relaxed_in": "r²SCAN", "starting_structure": "a calculated one from the Alexandria database"}, "values": {"sites": null}, "ground_state": {"method": "r²SCAN", "program": "dft", "energy_above_hull_meV_per_atom": 10, "magnetic_order": "none"}, "notes_on_the_results": {"notes": ["The gradients are for atoms at rest. Vzz is the tensor's principal value of largest size, in 10²¹ V/m², and η its asymmetry. C_Q is the size of eQVzz/h, for ¹⁹⁷Au, which has spin 3/2 and Q = +547 mb (Stone, IAEA, INDC(NDS)-0833, 2021). A site's number counts its element's sites in the structure's order. None is given as a value, since a gradient at Au didn't settle.", "The gradient at Au1 didn't settle, since its Vzz of about +0.81 changes by 0.50 on a coarser mesh of k-points.", "At Au2, Vzz = +2.46 along c and η = 0, so ¹⁹⁷Au has C_Q = 32.6 MHz and its NQR line at 16.3 MHz. A coarser mesh of k-points changes it by 21%.", "The gradient at Au3 didn't settle, since its Vzz of about +0.83 changes by 0.53 on a coarser mesh of k-points.", "At Au4, Vzz = ±9.71 and η = 0.97, so ¹⁹⁷Au has C_Q = 128 MHz and its NQR line at 73.7 MHz.", "At Au5, Vzz = −5.13 at right angles to c and η = 0.94, so ¹⁹⁷Au has C_Q = 67.9 MHz and its NQR line at 38.6 MHz.", "By Löwdin's projections, Au2's d orbitals hold 9.80 electrons, and dxy + dx²−y² − (dxz + dyz)/2 − dz² is −0.01, with z along the axis of Vzz; Au4's d orbitals hold 9.77 electrons, and dxy + dx²−y² − (dxz + dyz)/2 − dz² is +0.02, with z along the axis of Vzz; Au5's d orbitals hold 9.78 electrons, and dxy + dx²−y² − (dxz + dyz)/2 − dz² is +0.01, with z along the axis of Vzz. These counts move charge from anions to cations, so they compare only between sites with like neighbours, and to about 0.03 electron. A positive imbalance makes Vzz more positive, but uneven p orbitals, which aren't counted, often outweigh it.", "Vzz at other sites: Mg −0.15, Cu −0.17. Vzz at Cu is unsure, since it changes much with the k-points.", "At another element's site that isn't called unsure, a coarser mesh of k-points may change the gradient by up to a quarter, or by 0.04 × 10²¹ V/m² where it is small."]}, "run_times": {"this_property": ["r²SCAN single point with electric field gradients (16 atoms, 720 k-points, 800 eV cutoff): 45 s on 16 vCPUs (AMD EPYC).", "r²SCAN single point with electric field gradients (16 atoms, 360 k-points, 800 eV cutoff): 72 s on 4 vCPUs (AMD EPYC).", "r²SCAN single point (16 atoms, 768 k-points): 31 s on 16 vCPUs (AMD EPYC).", "Together these used 25 vCPU-minutes."]}}